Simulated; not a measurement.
{"molecule": "GeH2F", "what": "The cross section and rate for the ionisation of fluorogermyl radical by electrons, with its polarisability, in the gas", "formula": "H2FGe", "about": "Each species is calculated as one molecule in vacuum, in its lowest form found. Molecules are chosen to fill series, and some have never been made.", "series": ["The ions of MH2F, in the gas", "The ions of GeFX2, in the gas", "The ions of GeH2X, in the gas", "The ions of GeHₙF, in the gas", "The ions of GeH₃₋ₙFₙ, in the gas", "The ions of GeH2Fₙ, in the gas"], "method": {"structure": "The lowest form found of the neutral, a doublet, from starts that the learned potential OrbMol-v2 proposed. It was relaxed in ωB97X-D3(BJ), in PySCF.", "cross_section": "The binary-encounter-Bethe (BEB) model of Kim and Rudd (Phys. Rev. A 50, 3954), a formula with no fitted constant, on the binding and kinetic energies of Hartree–Fock orbitals from PySCF 2.15.1. Those are in def2-TZVP. The level with the largest share (96%) of the orbital that ωB97X-D3(BJ)'s ion lacks is moved to ωB97M-V's vertical ionisation energy, as is any that lies above that, and the others keep Hartree–Fock's energies, which are often too deep. The rates depend strongly on those levels, so they're rougher than the peak. It's the total over all the ions that a collision gives, but leaves out excitation followed by autoionisation. Orbitals of like energies are listed together. Atoms beyond Ne have that basis uncontracted, and SBKJC core potentials, after Huo and Kim (Chem. Phys. Lett. 319, 576). Ionisation from those cores is left out.", "on_G₀W₀'s_levels": "The same sum, on ωB97X-D3(BJ)'s orbitals in that basis, with their binding energies from PySCF's G₀W₀ (density-fitted, by analytic continuation), and with no level moved. Each estimates a band of the photoelectron spectrum, without spin–orbit coupling, though beyond about 20 eV a real band often breaks up into satellites. Levels that DFT puts deeper than 40 eV only keep DFT's energies, and are marked so. A level's make-up is Löwdin's, in the free atoms' orbitals. Each spin has levels of its own, which only roughly stand for the ion's multiplets.", "dipole_and_polarisability": "ωB97M-V without its VV10 term, in PySCF, with all electrons in x2c-TZVPPall and diffuse functions. The polarisability is the electronic part alone, from the dipole in small static fields."}, "checks_against_measurements": ["On 13 measured peak cross sections of main-group molecules (etchants, CO2 and halides of Si, Ga, Ge and Sn), BEB on Hartree–Fock's levels is off by a mean of 1.54 Å² (20.6%), and it misses the limits that were set beforehand (20% in values, 50% in their differences, and 85% of those with the right sign). Its mean signed error is -9.8%, and its largest is 3.71 Å². Its differences between related molecules are 38% off, and 10 of the 11 that are clearly not zero have the right sign. On those 13, BEB on G₀W₀'s levels is off by 22.7%, and misses the limits too. On 7 more (alcohols, oxides of nitrogen and C2H2), which are too few to judge, the two are off by 12.5% and 20.6%, or 16.1% and 19.5% with a rough value for SiMe4.", "The rates, and the cross sections away from the peak, aren't checked.", "On 240 measured photoelectron bands up to 20 eV, of 50 small closed-shell molecules with no metal (matched in order), G₀W₀ is off by a mean of 0.24 eV (1.6%) and at most 1.0 eV, which passes the limit of 3% that was set beforehand. On 58 measured first bands of closed shells, many with heavy atoms, G₀W₀ is off by a mean of 0.15 eV (1.3%) and at most 0.5 eV, which passes the limit of 3% that was set beforehand. Radicals' aren't checked.", "On 16 measured polarisabilities (of hydrides, halides, three metallocenes and OsO4), ωB97M-V is off by a mean of 0.31 Å³ (3.6%), which passes the limit of 6% that was set beforehand, as do its trends. It had no case like this one, so this counts as unchecked."], "vertical_ionisation_energy_eV": {"ωB97M-V": 9.26, "PBE0-D3(BJ)": 9.34, "r²SCAN-D4": 9.41, "B2GP-PLYP-D3(BJ)": 9.29, "CCSD(T)": 9.29}, "Hartree–Fock_orbitals_[binding_eV,kinetic_eV,electrons]": [[9.9, 17.6, 1, "moved to the ionisation energy"], [12.9, 20.1, 1], [13.5, 21.6, 1], [15.8, 47.2, 1], [16.4, 58.6, 1], [16.5, 78.9, 1], [17.1, 75.8, 3], [20.0, 39.4, 1], [21.0, 31.0, 1], [41.7, 103.3, 2], [714.3, 1013.4, 2]], "BEB_cross_section_Å²": {"10 eV": 0.0812, "12 eV": 0.304, "15 eV": 0.737, "20 eV": 1.69, "30 eV": 3.27, "50 eV": 4.51, "70 eV": 4.8, "100 eV": 4.71, "200 eV": 3.81, "500 eV": 2.29, "1000 eV": 1.4}, "its_peak": {"eV": 76, "Å²": 4.81}, "BEB_rate_coefficient_for_Maxwellian_electrons_m³_per_s": {"kT = 2 eV": {"value": 1.5e-16, "with_the_methods'_highest_and_lowest_ionisation_energies": [1.4e-16, 1.5e-16]}, "kT = 3 eV": {"value": 1.1e-15, "with_the_methods'_highest_and_lowest_ionisation_energies": [1e-15, 1.1e-15]}, "kT = 5 eV": {"value": 6.5e-15, "with_the_methods'_highest_and_lowest_ionisation_energies": [6.3e-15, 6.5e-15]}, "kT = 10 eV": {"value": 3.3e-14, "with_the_methods'_highest_and_lowest_ionisation_energies": [3.3e-14, 3.3e-14]}}, "on_G₀W₀'s_levels": {"G₀W₀_levels_[binding_eV,kinetic_eV,electrons,make-up]": [[9.4, 20.7, 1, "62% Ge 4p"], [12.5, 31.5, 1, "51% H 1s, 24% Ge 4p"], [13.0, 35.6, 1, "49% H 1s, 28% F 2p"], [14.5, 77.8, 1, "91% F 2p"], [14.9, 75.8, 1, "87% F 2p"], [15.0, 62.4, 3, "70% F 2p"], [15.3, 64.8, 1, "71% F 2p"], [18.6, 28.8, 1, "44% Ge 4s, 25% F 2p"], [19.2, 25.1, 1, "50% Ge 4s, 25% H 1s"], [35.8, 103.6, 2, "89% F 2s"], [672.8, 1012.9, 2, "100% F 1s", "DFT's"]], "BEB_cross_section_Å²": {"10 eV": 0.055, "12 eV": 0.253, "15 eV": 0.689, "20 eV": 1.82, "30 eV": 3.51, "50 eV": 4.87, "70 eV": 5.2, "100 eV": 5.11, "200 eV": 4.15, "500 eV": 2.49, "1000 eV": 1.53}, "its_peak": {"eV": 78, "Å²": 5.21}, "BEB_rate_coefficient_for_Maxwellian_electrons_m³_per_s": {"kT = 2 eV": 1.4e-16, "kT = 3 eV": 1e-15, "kT = 5 eV": 6.7e-15, "kT = 10 eV": 3.5e-14}, "agreement": "Its first level, at 9.43 eV, is 2% above ωB97M-V's vertical ionisation energy. Its peak is 8% above that on Hartree–Fock's levels, and its rate at kT = 3 eV is 2% below theirs."}, "in_ωB97M-V": {"dipole_moment_D": 2.16, "mean_polarisability_Å³": 5.05}, "atoms_in_ωB97X-D3(BJ)_Å": "Ge 0.000 0.000 0.000; H -1.079 -0.775 -0.791; H 1.325 0.172 -0.777; F -0.638 1.617 0.192", "run_times": ["ωB97X-D3(BJ) relaxations of a neutral species, with its vibrations, and its single points in four functionals and with spin–orbit coupling, and its ions at that structure, its Hartree–Fock orbitals and its dipole in small fields, in PySCF (4 atoms): 78 s on 4 vCPUs (Intel Xeon).", "ωB97X-D3(BJ) single points of a neutral and its cation, with the neutral's Hartree–Fock orbitals and G0W0 levels, in PySCF (4 atoms): 18 s on 4 vCPUs (Intel Xeon)."]}